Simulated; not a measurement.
{"formula": "Ni2MnGe", "space_group": "Fm-3m", "property": "plasma frequency and Fermi velocity", "method": {"name": "r²SCAN", "program": "The DFT code and BoltzTraP2 26.3.1", "known_error": "In our tests on 28 metals, its plasma frequencies missed the measured ones by 13% in the median and were mostly too high, most of all in the magnets Fe and FeSn, at 1.7 and 2.6 times the measured."}, "notes": ["BoltzTraP2 interpolated the bands from 145 irreducible k-points. The sums over the Fermi surface are at 300 K, without spin–orbit coupling. The plasma frequency is Drude's, unscreened. All electrons are taken to have one mean free path λ, which isn't calculated. Correlations that make electrons heavier are left out.", "These are the figures of the magnetic order that is given, and can change much with that order.", "The remaining notes are on the crystal's structure and ground state.", "r²SCAN can give a metal moments that are too large, or that the real one lacks, and can choose the wrong order."], "values": {"plasma_frequency_eV": 6.16, "rms_fermi_velocity_1e5_m_per_s": 5.8, "resistivity_times_mean_free_path_1e-16_ohm_m2": 8.17, "spin_polarisation_of_current_percent": 54}, "structure": {"cell": {"a": 5.767}, "sites": [["Ni", "8c", 0.25, 0.25, 0.25], ["Mn", "4a", 0, 0, 0], ["Ge", "4b", 0.5, 0.5, 0.5]], "relaxed_in": "r²SCAN", "starting_structure": "a calculated one from the Materials Project"}, "ground_state": {"method": "r²SCAN", "program": "dft", "energy_above_hull_meV_per_atom": 20, "magnetic_order": "ferromagnetic"}, "notes_on_the_results": {"notes": ["The mean plasma frequency is 5.41 eV for the majority spin and 2.95 eV for the minority spin, which add in squares. In these sums the two spins have 0.21 and 0.31 states per eV and atom, with root-mean-square velocities of 8.08 and 3.57 × 10⁵ m/s. With one relaxation time, the current's spin polarisation is 54%, in favour of the majority spin."]}, "run_times": {"this_property": ["r²SCAN single point with band energies, 3 runs (4 atoms, 16×16×16 k-mesh, spin-polarised): from 20 s (bands at 72 k-points) to 41 s (bands at 145 k-points) on 4 vCPUs, summing to 84 s.", "BoltzTraP2, band interpolation and Boltzmann transport, 2 runs (4 atoms, 7 bands): 18 s (145 irreducible k-points) and 19 s (72 irreducible k-points) on 4 vCPUs (AMD EPYC).", "Together these used 8.1 vCPU-minutes."]}}